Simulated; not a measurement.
{"formula": "PdH", "space_group": "Fm-3m", "property": "the elastic constants, and the bulk, shear and Young's moduli", "method": {"name": "small strains, starting from the crystal as relaxed in vdW-DF2", "program": "VASP 6.6.1", "run_in": "vdW-DF2", "as_run": ["VASP strained the relaxed crystal, in vdW-DF2."], "by_quantity": ["elastic constant C₁₁, elastic constant C₁₂, elastic constant C₁₃, elastic constant C₃₃, elastic constant C₄₄, elastic constant C₆₆: vdW-DF2; from a calculation that gave no moduli"], "in_general": "The cell is strained slightly along each independent direction, its atoms are relaxed, and the elastic constants are read from the stresses, in the ground state's own method and magnetic order. The moduli are Hill's means for a dense polycrystal at 0 K. They say how a perfect crystal gives at first, and nothing of when it yields or breaks. Our DFT code, VASP or ABINIT gives the forces and stresses, and our own scripts fit the constants to them. Outside our DFT code they also relax the atoms, and they correct VASP's stress for its cutoff."}, "notes": ["VASP strained the relaxed crystal, in vdW-DF2."], "values": {"bulk_modulus_in_GPa": null, "shear_modulus_in_GPa": null, "Young's_modulus_in_GPa": null}, "structure": {"cell": {"a": 4.276}, "sites": [["Pd", "4a", 0, 0, 0], ["H", "4b", 0.5, 0.5, 0.5]], "relaxed_in": "vdW-DF2", "starting_structure": "a measured one from the Crystallography Open Database"}, "notes_on_the_results": {"notes": ["Elastic constants in GPa (atoms relaxed under strains of about 2%): C₁₁ = 117, C₁₂ = 129, C₄₄ = 43.3.", "The crystal is mechanically unstable, and has no moduli: a strain in the proportions ε₁ = ε₂ = −0.5, ε₃ = 1 lowers its energy."], "on_the_method": {"caveats": ["The crystal is mechanically unstable, and has no moduli: a strain in the proportions ε₁ = ε₂ = −0.5, ε₃ = 1 lowers its energy."]}}, "run_times": {"this_calculation": ["The learned potential PET-OMat, finite-difference Hessian to precondition DFT's relaxation, 2 runs (2 atoms): 1 s each on 4 vCPUs (Intel Xeon).", "VASP, vdW-DF2 relaxation in a fixed cell for the elastic constants, 2 runs (2 atoms, 27×27×27 k-mesh, 1 step): 83 to 90 s each on 16 vCPUs (Intel Xeon).", "Together these used 46 vCPU-minutes."]}}